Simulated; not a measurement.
{"formula": "Li2SrZn2Ge2", "space_group": "R-3m", "property": "optical response and colour of a metal", "method": {"name": "r²SCAN", "program": "dft", "known_error": "In our tests on 21 metals, its reflectance near 633 nm missed the measured one by 4 percentage points in the median, but by 19 to 28 in copper, TiN and AuAl₂, and in an earlier test by 38 in VN."}, "notes": ["The spectrum is that of independent particles, without local fields or spin–orbit coupling. The free electrons' damping isn't calculated, but taken as 0.1 eV. The transitions between bands are smeared by 0.1 eV, and their lifetimes, which would smooth peaks and dips, are left out.", "A reflectance is a flat surface's at normal incidence, and the colour is that of its mirror reflection in daylight. They and ε are means over polarisations. The film is free-standing and has that mean ε, and the sunlight is AM1.5G. The sphere is far smaller than the wavelength, and a value for a range is a mean over photon energy. The dip is the lowest clear local minimum from 390 to 750 nm, and its place is only rough.", "The lowest plasmon is taken as the first energy at which ε₁ rises through zero with an ε₂ under 2, or under 5 if that zero is sharp. The strongest peak of energy loss can lie far higher. Over 8 eV ε₁ often grazes zero, so the plasmon can be many eV wide, and another zero could have counted. Its energy hasn't been tested against measurement."], "values": {"unscreened_plasma_energy_of_free_electrons_eV": 2.73, "least_unscreened_plasma_energy_over_polarisations_eV": 2.03, "polarisation_of_plasmon_and_onset": "across c", "lowest_plasmon_eV": 12.62, "interband_onset_eV": null, "reflectance_percent": {"450 nm": 41, "550 nm": 44, "633 nm": 41, "650 nm": 40}, "permittivity_at_633_nm": {"ε1": 13, "ε2": 12}, "dip_in_reflectance": {"wavelength_nm": 440, "reflectance_percent": 40}, "interband_ε2": {"0.5 eV": 7.1, "0.75 eV": 3.2, "1 eV": 3.8, "1.25 eV": 11, "1.5 eV": 9.6, "2 eV": 12, "3 eV": 15, "5 eV": 7.4}, "colour_CIELAB": {"L*": 72, "a*": -2, "b*": 2, "C*": 3}, "sunlight_absorbed_by_an_opaque_piece_percent": 59, "daylight_through_a_10_nm_film_percent": 28, "width_of_hyperbolic_range_eV": 0.01, "absorption_of_a_small_sphere_in_water_um2_per_um3": {"400 to 700 nm": 11, "700 to 1350 nm": 3.9}, "mean_interband_ε2_from_800_to_2500_nm": 6.5}, "structure": {"cell": {"a": 4.286, "c": 25.588}, "sites": [["Li", "6c", 0, 0, 0.1401], ["Sr", "3a", 0, 0, 0], ["Zn", "6c", 0, 0, 0.4293], ["Ge", "6c", 0, 0, 0.2473]], "relaxed_in": "r²SCAN", "starting_structure": "a calculated one from the Alexandria database"}, "ground_state": {"method": "r²SCAN", "program": "dft", "energy_above_hull_meV_per_atom": 0, "magnetic_order": "none"}, "notes_on_the_results": {"notes": ["The free electrons' plasma energy is 2.73 eV (3.0 across c and 2.0 along c). The plasmon is given for light polarised across c, where the crystal conducts best. That polarisation's ε₁ first rises through zero at 0.79 eV, but with an ε₂ of 5.9 that is too damped to count as a plasmon. The lowest zero that is sharp, or has little loss, is the plasmon at 12.62 eV. By axis, the lowest plasmons are: none under 8 eV (a zero at 0.79 eV is too damped) across c and 0.60 eV along c.", "Up to 8 eV, the mean ε₂ of the transitions between bands has a local peak of 19 at 3.5 eV. For light polarised across c, the ε₂ of the transitions between bands is already over 1 at 0.3 eV, the lowest energy that is looked at, so no onset is given. A clear window, in which it stays under 1 just above the plasmon, is looked for only where the plasmon lies under 5 eV.", "At 633 nm, depending on the polarisation, it reflects 43% across c and 36% along c, a contrast of 7 points.", "Between 0.5 and 5 eV, a small sphere of it in water absorbs with its most prominent peak at 0.76 eV, where its cross-section for each volume is 8.2 μm² per μm³ and ε is −2.0 + 6.6i for the polarisation that absorbs most. By 5 eV that cross-section has risen further, to 70. The sphere's plasmon needs ε₁ near −3.5 and a small ε₂.", "From 3.50 eV to 5.12 eV, ε₁ is negative for one polarisation and positive for another, and that is the widest of several such stretches. But to count as hyperbolic it has to be larger in size than ε₂ in both, and no such range is 0.05 eV wide. Within that stretch it comes nearest at 4.10 eV, where ε is −6.5 + 14i across c and 4.6 + 10i along c."]}, "run_times": {"this_property": ["r²SCAN single point with independent-particle optics (7 atoms, 400 k-points, 80 bands, k·p interpolation between the k-points): 25 s on 4 vCPUs (AMD EPYC)."]}}